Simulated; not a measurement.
{"formula": "PrNi2B2C", "space_group": "I4/mmm", "property": "electron–phonon coupling and superconductivity", "method": {"name": "Harmonic phonons and their coupling to the electrons by linear response in r²SCAN, without spin–orbit coupling, and then the isotropic Eliashberg equations, with an assumed μ* of 0.13, the conventional value (arXiv:cond-mat/9604124), which we take at the phonons' root mean square energy", "program": "our DFT code", "known_error": "In our tests on 39 superconductors it gave 0.3 to 5.5 times the measured transition temperature, and typically 1.3 times, on 20 its λ was typically 1.5 times the value inferred from experiment, and a few metals that hardly superconduct, or don't, got transitions of up to 12 K, but no crystal in those tests has 4f moments."}, "notes": ["The mesh of phonons stands for a supercell 11 Å wide. The electrons' smearing of 0.4 eV, with which the phonons were calculated, can hide a weak charge-density wave. For the sums over the Fermi surface, the phonons and their coupling were interpolated onto a much denser mesh.", "The 4f moments of Pr, which would break the pairs and could remove any transition, are left out.", "In our test, V and two compounds of Ni got three to five times their measured transitions, and other crystals that are rich in V, Cr or Ni may too.", "A transition temperature of zero means that none was found down to 0.1 K.", "Our own script gets the gap at 0 K, which is Δ and not 2Δ, from the isotropic transition by Mitrović's fit, the coherence length from that gap, and the penetration depth from λ and the plasma energy, as means over directions for a crystal without defects.", "The remaining notes are on the crystal's structure and ground state.", "Pr is calculated as trivalent, with its 4f electrons held in the core, so their moment and levels are left out. Its PAW file is pslibrary's, regenerated with an added f projector that was set by agreement with VASP."], "caution": "Some of these results are doubtful; see the notes after them.", "structure": {"cell": {"a": 3.717, "c": 9.913}, "sites": [["Pr", "2a", 0, 0, 0], ["Ni", "4d", 0, 0.5, 0.25], ["B", "4e", 0, 0, 0.3491], ["C", "2b", 0, 0, 0.5]], "relaxed_in": "r²SCAN", "starting_structure": "a calculated one from the Materials Project"}, "values": {"electron_phonon_coupling_lambda": 0.35, "lambda_by_the_element_that_moves": {"Pr": 0.09, "Ni": 0.14, "B": 0.08, "C": 0.04}, "three_lowest_branches_share_of_lambda_percent": 29, "most_strongly_coupled_share_of_the_zone_that_gives_half_of_lambda_percent": 44, "superconducting_temperature_without_4f_moments_K": 0.14, "superconducting_temperature_at_other_mu_star_without_4f_moments_K": {"0.10": 0.43, "0.16": 0}, "superconducting_temperature_anisotropic_without_4f_moments_K": 0.45, "superconducting_temperature_by_mcmillans_formula_without_4f_moments_K": 0.16, "superconducting_temperature_by_allen_and_dynes_formula_without_4f_moments_K": 0.16, "superconducting_gap_without_4f_moments_meV": 0.021, "london_penetration_depth_without_4f_moments_nm": 49, "coherence_length_without_4f_moments_nm": 3900, "sommerfeld_coefficient_with_phonon_enhancement_mJ_per_K2_per_mol_of_formula_units": 6.8, "states_of_both_spins_at_fermi_level_per_eV_per_atom": 0.36, "plasma_energy_eV": 4.7, "root_mean_square_fermi_speed_1e6_m_per_s": 0.52, "coupling_weighted_logarithmic_mean_phonon_energy_meV": 25, "coupling_weighted_root_mean_square_phonon_energy_meV": 41, "lambda_times_mean_square_phonon_energy_meV2": 570, "phonon_energy_below_which_half_of_lambda_lies_meV": 22, "highest_phonon_energy_meV": 160}, "ground_state": {"method": "r²SCAN", "program": "our DFT code", "energy_above_hull_meV_per_atom": 0, "magnetic_order_without_4f_moments": "none"}, "notes_on_the_results": {"notes": ["The anisotropic transition temperature is from equations that let the gap vary over the Fermi surface, and follow the density of states away from the Fermi level. At a quarter of that temperature, the middle 90% of the states at the Fermi level have gaps of 0.026 to 0.098 meV, a spread of 153% of their mean. With a transition under 1 K, that spread is unsure, and isn't among the values.", "With an eighth of the points on the mesh for the Fermi surface, λ comes out within 1%, and the transition within 0.1 K. The full mesh's density of states is within 3% of the converged one. The phonons' own mesh wasn't refined. The phonons were calculated directly at none of the wavevectors that would double the primitive cell, so an instability there could be missed."]}, "run_times": {"this_property": ["Our DFT code, r²SCAN single point, 2 runs (6 atoms): 3 s (147 k-points) and 14 s (1,600 k-points) on 4 vCPUs (Intel Xeon 6975P-C).", "Our DFT code, r²SCAN relaxation (6 atoms, 576 k-points, 4 steps): 9 s on 4 vCPUs (Intel Xeon 6975P-C).", "Our DFT code, r²SCAN DFPT electron–phonon coupling with its ground state, Boltzmann resistivity and Eliashberg equations (6 atoms, 9×9×9 k-mesh, 3×3×3 q-mesh, 22×22×22 fine k- and q-mesh): 18 min on 60 vCPUs (Intel Xeon).", "Together these used 18 vCPU-hours."]}}